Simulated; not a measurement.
{"formula": "MoTe2", "space_group": "P6_3mc", "property": "electric field gradients and quadrupole couplings", "method": {"name": "r²SCAN+rVV10", "program": "dft", "known_error": "In our tests on 74 crystals, 83 quadrupole couplings of various elements lay typically 10% from the measured ones, and within 25% four times in five, though small ones can be far off."}, "notes": ["The gradients are for atoms at rest. Vzz is the tensor's principal value of largest size. A coupling is the size of eQVzz/h, for the isotope's tabulated quadrupole moment Q (Stone, IAEA, INDC(NDS)-0833, 2021). A site's number counts its element's sites in the structure's order.", "Spin–orbit coupling is left out, which can move the gradients at and beside Te. In our tests it moved some heavy elements' by next to nothing, and Bi's in Bi₂Se₃ by over half.", "The remaining notes are on the crystal's structure and ground state.", "Without spin–orbit coupling, a narrow gap in r²SCAN+rVV10 of a compound of Sb, Te, Hg or Tl can be too wide as well as too narrow."], "structure": {"cell": {"a": 3.547, "c": 28.716}, "sites": [["Mo", "2b", "1/3", "2/3", 0], ["Mo", "2b", "1/3", "2/3", 0.2523], ["Te", "2a", 0, 0, 0.0624], ["Te", "2a", 0, 0, 0.4376], ["Te", "2b", "1/3", "2/3", 0.6899], ["Te", "2b", "1/3", "2/3", 0.8147]], "relaxed_in": "r²SCAN+rVV10", "starting_structure": "a calculated one from the Open Quantum Materials Database"}, "values": {"sites": {"Mo1": {"Vzz_1e21_V_per_m2": -7.05, "asymmetry": 0.0, "Vzz_axis": "along c", "isotope": "95Mo", "quadrupole_coupling_size_MHz": 3.75, "highest_NQR_line_MHz": 1.12}, "Mo2": {"Vzz_1e21_V_per_m2": -7.19, "asymmetry": 0.0, "Vzz_axis": "along c", "isotope": "95Mo", "quadrupole_coupling_size_MHz": 3.83, "highest_NQR_line_MHz": 1.15}, "Te1": {"Vzz_1e21_V_per_m2": -20.3, "asymmetry": 0.0}, "Te2": {"Vzz_1e21_V_per_m2": -19.3, "asymmetry": 0.0}, "Te3": {"Vzz_1e21_V_per_m2": -20.2, "asymmetry": 0.0}, "Te4": {"Vzz_1e21_V_per_m2": -20.0, "asymmetry": 0.0}}}, "ground_state": {"method": "r²SCAN+rVV10", "program": "dft", "energy_above_hull_meV_per_atom": 8, "magnetic_order": "none"}, "notes_on_the_results": {"notes": ["By Löwdin's projections, Mo1's d orbitals hold 5.46 electrons, and dxy + dx²−y² − (dxz + dyz)/2 − dz² is −0.01, with z along the axis of Vzz; Mo2's d orbitals hold 5.46 electrons, and dxy + dx²−y² − (dxz + dyz)/2 − dz² is −0.01, with z along the axis of Vzz. These counts move charge from anions to cations, so they compare only between sites with like neighbours, and to about 0.03 electron. A positive imbalance makes Vzz more positive, but uneven p orbitals, which aren't counted, often outweigh it.", "The remaining notes are on the crystal's structure and ground state.", "The crystal lies 8 meV per atom above another structure of this formula, a measured one (COD 9009147) in space group P6_3/mmc."]}, "run_times": {"this_property": ["r²SCAN+rVV10 single point with electric field gradients (12 atoms, 242 k-points): 43 s on 4 vCPUs (AMD EPYC).", "r²SCAN+rVV10 single point (12 atoms, 242 k-points): 65 s on 4 vCPUs (AMD EPYC).", "Together these used 7.2 vCPU-minutes."]}}